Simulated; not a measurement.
{"formula": "CsCuNpTe3", "space_group": "Cmcm", "property": "Bader charges", "method": {"name": "r²SCAN+rVV10, with Bader's analysis of the density", "program": "our DFT code", "known_error": "In our tests on over 100 crystals, our DFT code's and VASP's mean charges of an element differed by 0.01 e in the median, and by about 0.3 e at most, in perchlorates, where our DFT code's match a calculation with all the electrons."}, "notes": ["Sites are numbered by element in the order of the structure's list, and are given only where an element's atoms differ by 0.05 e or more.", "A Bader charge is not an oxidation state: in a salt it's usually smaller, and in an alloy it also counts how the atoms share the space.", "Our own script averages the atoms' charges, and gives any maximum of the density on a bond between two like atoms of a non-metal or metalloid to those atoms.", "The values leave out spin–orbit coupling.", "The remaining notes are on the crystal's structure and ground state.", "A partly filled 5f shell has several states in r²SCAN, and a calculation can end in one that is up to 0.1 eV per atom above the lowest, with another gap and another ranking of the magnetic orders.", "The ground state's moments on neptunium are the spins alone, without the orbital moments that spin–orbit coupling brings. The real moments on neptunium, and their order, may be quite different, or they may vanish.", "With moments on an open 5f shell, the gap in r²SCAN+rVV10 was typically one to two thirds of HSE06's in our tests, both without spin–orbit coupling, which may narrow them.", "r²SCAN+rVV10 can choose the wrong magnetic order, or give one to a crystal that really has none."], "caution": "The crystal's structure or ground state is in some doubt; see the notes after the results.", "structure": {"cell": {"a": 4.357, "b": 16.632, "c": 11.431}, "sites": [["Cs", "4c", 0, 0.2578, 0.25], ["Cu", "4c", 0, 0.5351, 0.25], ["Np", "4a", 0, 0, 0], ["Te", "4c", 0, 0.9434, 0.25], ["Te", "8f", 0, 0.3776, 0.56]], "relaxed_in": "r²SCAN+rVV10", "starting_structure": "a calculated one from the Open Quantum Materials Database"}, "values": {"mean_charges_e": {"Cs": 0.77, "Cu": 0.18, "Np": 1.69, "Te": -0.88}, "charges_of_unlike_sites_e": {"Te1": -0.83, "Te2": -0.91}, "mean_basin_volumes_Å3": {"Cs": 38.3, "Cu": 16.5, "Np": 21.7, "Te": 43.5}}, "ground_state": {"method": "r²SCAN+rVV10", "program": "our DFT code", "energy_above_hull_meV_per_atom": 0, "magnetic_order": "antiferromagnetic"}, "notes_on_the_results": {"notes": ["The remaining notes are on the crystal's structure and ground state.", "The ground state's band edges weren't searched for again with spin–orbit coupling, so its gap with that may be too wide."]}, "run_times": {"this_property": ["Our DFT code, r²SCAN+rVV10 single point with Bader charges (24 atoms, 60 k-points, spin-polarised): 3.9 min on 16 vCPUs (Intel Xeon)."]}}